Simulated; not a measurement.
{"formula": "Rb2SrAs2O7", "space_group": "C2/c", "property": "refractive index and optical absorption", "method": {"name": "r²SCAN by independent particles, moved to HSE06's gap, without excitons, local fields, phonons or spin–orbit coupling", "program": "dft", "known_error": "In our tests on 54 crystals with direct gaps over 1.2 eV, it missed the refractive index measured below the gap by 3% on average, while Abbe numbers were about a quarter too high, and absorption near the edge was often only half the measured."}, "notes": ["The remaining notes are on the crystal's structure and ground state.", "The gap in r²SCAN is typically 20 to 30% too narrow, by our tests."], "structure": {"cell": {"a": 10.647, "b": 6.016, "c": 13.785, "beta": 107.01}, "sites": [["Rb", "8f", 0.1502, 0.2115, 0.6707], ["Sr", "4c", 0.25, 0.25, 0], ["As", "8f", 0.0275, 0.2803, 0.3688], ["O", "4e", 0, 0.1387, 0.25], ["O", "8f", 0.1065, 0.4832, 0.8615], ["O", "8f", 0.1142, 0.0913, 0.4485], ["O", "8f", 0.1244, 0.3221, 0.1227]], "relaxed_in": "r²SCAN", "starting_structure": "a guess, made by putting other elements into another crystal's structure, and relaxing or resizing it with learned potentials"}, "values": {"refractive_index_at_long_wavelengths": 1.64, "electronic_permittivity": 2.68, "refractive_index_at_589_nm": 1.65, "refractive_index_at_589_nm_by_polarisation": {"at 3° from c": 1.64, "nearly perpendicular to the bc plane": 1.66, "along b": 1.67}, "birefringence_at_long_wavelengths": 0.03, "birefringence_at_589_nm": 0.031, "abbe_number": 55, "onset_of_direct_absorption_at_1_per_μm_eV": 6.16, "onset_above_band_gap_eV": 0.58, "onset_of_direct_absorption_at_10_per_μm_eV": 6.81, "direct_absorption_at_589_nm_per_μm": 0, "efficiency_of_an_ideal_solar_cell_0.5_μm_thick_by_direct_absorption_percent": 0.0}, "ground_state": {"method": "r²SCAN", "program": "dft", "energy_above_hull_meV_per_atom": 0, "magnetic_order": "none"}, "notes_on_the_results": {"notes": ["Every transition is moved up by 1.16 eV, which makes the least direct gap 5.58 eV, as in HSE06. That is also its band gap.", "The transition across r²SCAN's least direct gap, at Γ, is weak: its Kane energy 2|p|²/m is 0.06 eV, as a mean over polarisations. The first transition at that point whose mean Kane energy is 1 eV or more lies 0.58 eV higher.", "Direct absorption that is under 1 per μm, but can still matter in a thick piece, begins at the least direct gap of 5.58 eV.", "Some polarisation reaches 1 per μm at 6.01 eV, and at 6.24 eV all of them do, a spread of 0.23 eV. The first polarisation lies at 13° from a and the last along b, 90° apart.", "Up to 13 eV, the mean ε₂, smoothed by 0.1 eV, has peaks of 2.4 at 8.0 eV and 2.9 at 11.2 eV.", "The onsets share the error of HSE06's gap. In our tests on crystals other than halides to which it gave 4 to 6 eV, HSE06 missed 14 measured band gaps by 0.4 eV on average, nearly always too narrow, and 28 edges of absorption by as much, either way."]}, "run_times": {"this_property": ["HSE06 single point with band energies (24 atoms, 15 k-points, bands at 5 k-points): 31 s on 16 vCPUs (Intel Xeon).", "r²SCAN single point with independent-particle optics (24 atoms, 50 k-points, 194 bands, k·p interpolation between the k-points): 2.9 min on 4 vCPUs (Intel Xeon).", "r²SCAN single point with independent-particle optics (24 atoms, 50 k-points, 1 k-point for the optics, 56 empty bands): 13 s on 16 vCPUs (Intel Xeon).", "Together these used 23 vCPU-minutes."]}}